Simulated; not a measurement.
{"formula": "BiIn3Te4", "space_group": "Immm", "property": "Bader charges", "method": {"name": "r²SCAN+rVV10, with Bader's analysis of the density", "program": "our DFT code", "known_error": "In our tests on over 100 crystals, our DFT code's and VASP's mean charges of an element differed by 0.01 e in the median, and by about 0.3 e at most, in perchlorates, where our DFT code's match a calculation with all the electrons."}, "notes": ["A Bader charge is not an oxidation state: in a salt it's usually smaller, and in an alloy it also counts how the atoms share the space.", "Our own script averages the atoms' charges, and gives any maximum of the density on a bond between two like atoms of a non-metal or metalloid to those atoms.", "Electrons between the atoms, as in an electride, count as an atom's unless the density has a maximum there.", "The values leave out spin–orbit coupling."], "values": {"mean_charges_e": {"Bi": 0.61, "In": 0.65, "Te": -0.64}, "mean_basin_volumes_Å3": {"Bi": 28.0, "In": 23.9, "Te": 37.0}}, "structure": {"cell": {"a": 6.269, "b": 6.312, "c": 12.525}, "sites": [["Bi", "2a", 0, 0, 0], ["In", "2c", 0.5, 0.5, 0], ["In", "4j", 0.5, 0, 0.2508], ["Te", "2b", 0, 0.5, 0.5], ["Te", "2d", 0.5, 0, 0.5], ["Te", "4i", 0, 0, 0.2506]], "relaxed_in": "r²SCAN+rVV10", "starting_structure": "a calculated one from the Alexandria database"}, "ground_state": {"method": "r²SCAN+rVV10", "program": "our DFT code", "energy_above_hull_meV_per_atom": 66, "magnetic_order": "none"}, "notes_on_the_results": {"notes": ["The remaining notes are on the crystal's structure and ground state.", "The crystal's structure is within 0.1 Å of space group I4/mmm.", "The crystal's relaxation began in space group Pmn2_1 with 16 atoms in the primitive cell, and ended within 0.03 Å of the higher symmetry of space group Immm."]}, "run_times": {"this_property": ["Our DFT code, r²SCAN+rVV10 single point with Bader charges (8 atoms, 360 k-points): 15 s on 16 vCPUs (AMD EPYC)."]}}